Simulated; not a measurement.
{"formula": "Hf6ZnC4", "space_group": "Cmcm", "property": "plasma frequency and Fermi velocity", "method": {"name": "r²SCAN", "program": "The DFT code and BoltzTraP2 26.3.1", "known_error": "In our tests on 28 metals, its plasma frequencies missed the measured ones by 13% in the median and were mostly too high, most of all in the magnets Fe and FeSn, at 1.7 and 2.6 times the measured."}, "notes": ["BoltzTraP2 interpolated the bands from 840 irreducible k-points. The sums over the Fermi surface are at 300 K, without spin–orbit coupling. The plasma frequency is Drude's, unscreened. All electrons are taken to have one mean free path λ, which isn't calculated. Correlations that make electrons heavier are left out."], "structure": {"cell": {"a": 3.333, "b": 11.031, "c": 17.341}, "sites": [["Hf", "4a", 0, 0, 0], ["Hf", "4c", 0, 0.1506, 0.25], ["Hf", "8f", 0, 0.2745, 0.5785], ["Hf", "8f", 0, 0.4631, 0.1516], ["Zn", "4c", 0, 0.8405, 0.25], ["C", "8f", 0, 0.0899, 0.1219], ["C", "8f", 0, 0.3615, 0.0402]], "relaxed_in": "r²SCAN", "starting_structure": "a calculated one from the Alexandria database"}, "values": {"plasma_frequency_eV": 3.0, "rms_fermi_velocity_1e5_m_per_s": 4.24, "resistivity_times_mean_free_path_1e-16_ohm_m2": 24.5, "lowest_plasma_frequency_eV": 2.04, "highest_plasma_frequency_eV": 3.86, "resistivity_times_mean_free_path_along_best_axis_1e-16_ohm_m2": 15.2, "resistivity_times_mean_free_path_along_worst_axis_1e-16_ohm_m2": 44.6}, "ground_state": {"method": "r²SCAN", "program": "dft", "energy_above_hull_meV_per_atom": 5, "magnetic_order": "none"}, "notes_on_the_results": {"notes": ["The plasma frequency is 3.86 eV along a, 2.82 along b and 2.04 along c, with a root mean square of 3.00. On their own k-mesh, these sums have 0.28 states per eV and atom at the Fermi level.", "The resistivity times λ is 15.2 × 10⁻¹⁶ Ω m² along a, 29.0 along b and 44.6 along c, with a harmonic mean of 24.5."]}, "run_times": {"this_property": ["r²SCAN single point with band energies, 7 runs (22 atoms, 160 k-points): from 33 s (bands at 342 k-points) to 4.2 min (bands at 840 k-points) on 16 vCPUs, summing to 11 min.", "BoltzTraP2, band interpolation and Boltzmann transport, 4 runs (22 atoms, 8 bands): from 3 s (143 irreducible k-points) to 8 s (840 irreducible k-points) on 4 vCPUs (AMD EPYC), summing to 18 s.", "Together these used 2.9 vCPU-hours."]}}